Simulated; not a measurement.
{"formula": "MnNiCuGa", "space_group": "F-43m", "property": "magnetic ground state among collinear orders", "method": {"name": "r²SCAN", "program": "dft", "known_error": "On metals of V to Ni other than oxides and halides in our tests, it told rightly whether a magnet has a net moment or is an antiferromagnet in 82 of 96, made strong magnets' net moments 14% too large on average, and gave moments to 13 of 22 that have no magnetic order. Its competing phases and elements may have used any of our builds. Put on one zero, their energies agreed within 0.13 meV per atom in nine of ten, but about one magnetic run in fifty ended in another state."}, "notes": ["The moments are spins alone, and a site's is that within a sphere whose radius is about 0.4 of its atom's shortest bond.", "The polarisation is averaged over about 0.1 eV.", "Moments that are too large can reverse the polarisation's sign, as they do in iron.", "In our tests r²SCAN made most magnetic metals' net moments too large, a few by over half. A weak moment can be several times too large, and even a large one may not be real."], "caution": "Some of these results are doubtful; see the notes after them.", "structure": {"cell": {"a": 5.827}, "sites": [["Mn", "4a", 0, 0, 0], ["Ni", "4b", 0.5, 0.5, 0.5], ["Cu", "4c", 0.25, 0.25, 0.25], ["Ga", "4d", 0.75, 0.75, 0.75]], "relaxed_in": "r²SCAN", "starting_structure": "a calculated one from the Open Quantum Materials Database"}, "values": {"magnetic_order": "ferromagnetic", "kind_of_order_is_decided_in_this_method": true, "net_moment_μB_per_formula_unit": 3.8, "magnetisation_T": 0.9, "site_moments_μB": {"Mn": 3.61, "Ni": 0.25, "Cu": 0.04, "Ga": -0.07}, "spin_polarisation_at_fermi_level_percent": 2, "list_of_orders": [{"order": "parallel spins", "energy_meV_per_magnetic_atom": 0}, {"order": "spins opposed in 1/4 of the Mn–Mn pairs at 4.12 Å and half at 5.83 Å", "energy_meV_per_magnetic_atom": 69}, {"order": "spins opposed in half of the Mn–Mn pairs at 4.12 Å and all at 5.83 Å", "energy_meV_per_magnetic_atom": 133}, {"order": "spins opposed in 2/3 of the Mn–Mn pairs at 4.12 Å and 1/3 at 5.83 Å", "energy_meV_per_magnetic_atom": 153}]}, "ground_state": {"method": "r²SCAN", "program": "dft", "energy_above_hull_meV_per_atom": 93}, "notes_on_the_results": {"notes": ["By their coarse meshes of k-points, the list's energies can be several meV off.", "This is the lowest state found from five collinear starts. The list's distances and energies, per Mn, are from rougher runs with fewer k-points, on the structure relaxed from parallel spins. With the two compared states relaxed and with the full k-points, the best other state of short period (spins opposed in half of the pairs at 4.12 Å and all at 5.83 Å) lies 132 meV per Mn higher. An order that turns over less often, as with two layers up and two down, or unevenly, as with one spin in four, lies closer to parallel spins, at +69 meV per Mn in the rougher runs, but isn't counted as the best other state. The list leaves out further states, from +194 up."]}}